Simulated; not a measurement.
{"formula": "Li2CeSe3", "space_group": "C2/m", "property": "Bader charges", "method": {"name": "r²SCAN, with Bader's analysis of the density", "program": "our DFT code", "known_error": "In our tests on over 100 crystals, our DFT code's and VASP's mean charges of an element differed by 0.01 e in the median, and by about 0.3 e at most, in perchlorates, where our DFT code's match a calculation with all the electrons."}, "notes": ["A Bader charge is not an oxidation state: in a salt it's usually smaller, and in an alloy it also counts how the atoms share the space.", "Our own script averages the atoms' charges, and gives any maximum of the density on a bond between two like atoms of a non-metal or metalloid to those atoms.", "The remaining notes are on the crystal's structure and ground state.", "r²SCAN leaves the 4f electron of trivalent Ce at the Fermi level, which can make an insulator a metal. A partly filled 4f shell has several states in r²SCAN, and a calculation can end in one that is up to 0.1 eV per atom above the lowest."], "caution": "The crystal's structure or ground state is in some doubt; see the notes after the results.", "structure": {"cell": {"a": 7.08, "b": 12.25, "c": 6.821, "beta": 110.32}, "sites": [["Li", "2a", 0, 0, 0], ["Li", "2d", 0, 0.5, 0.5], ["Li", "4g", 0, 0.3323, 0], ["Ce", "4h", 0, 0.1666, 0.5], ["Se", "4i", 0.2456, 0, 0.7547], ["Se", "8j", 0.2476, 0.1689, 0.2499]], "relaxed_in": "r²SCAN", "starting_structure": "a calculated one from the Alexandria database"}, "values": {"mean_charges_e": {"Li": 0.91, "Ce": 1.85, "Se": -1.22}, "mean_basin_volumes_Å3": {"Li": 4.1, "Ce": 19.1, "Se": 37.1}}, "ground_state": {"method": "r²SCAN", "program": "our DFT code", "energy_above_hull_meV_per_atom": 33, "magnetic_order": "none"}, "notes_on_the_results": {"notes": ["The remaining notes are on the crystal's structure and ground state.", "At its size, the gap in r²SCAN is typically 20 to 40% too narrow, by our tests, and can be under half the real one.", "Its Ce comes out tetravalent, with no moment, which is doubtful in a compound without N, O, F or Cl: in our tests Ce was trivalent in all 30 such compounds that had a gap and a measured structure, though most of their formulas ask for that. So the real crystal, if it exists, may have moments on Ce, and then a narrower gap or none, whatever the method's usual error."]}, "run_times": {"this_property": ["Our DFT code, r²SCAN single point with Bader charges (12 atoms, 135 k-points): 34 s on 4 vCPUs (AMD EPYC)."]}}